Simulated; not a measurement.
{"formula": "CuGaO2", "space_group": "R-3m", "property": "the optical frequencies, with the atoms that move in each", "method": {"name": "lattice dynamics at Γ, starting from the crystal as relaxed in MS2", "program": "VASP 6.6.1", "run_in": "MS2", "as_run": ["VASP calculated the vibrations at Γ from displacements in MS2, for the relaxed crystal."], "in_general": "The harmonic frequencies at the zone centre of the primitive cell are calculated in the ground state's own method and magnetic order, for a metal or an insulator. They leave out the longitudinal shift, anharmonicity and the rest of the zone, so they can't show that a crystal is stable. Against 15 or more crystals' measurements, r²SCAN's and HSE06's highest frequency was typically 2 or 3% off, more if soft. Our DFT code gives the force constants, or VASP the forces on displaced atoms, from which our own scripts take them. The scripts impose the crystal's symmetry and the acoustic sum rule, and find the modes."}, "notes": ["VASP calculated the vibrations at Γ from displacements in MS2, for the relaxed crystal."], "values": {"lowest_optical_vibration_at_Γ_in_cm⁻¹": 134, "highest_vibration_at_Γ_without_the_longitudinal_shift_in_cm⁻¹": 713}, "structure": {"cell": {"a": 2.971, "c": 17.158}, "sites": [["Cu", "3a", 0, 0, 0], ["Ga", "3b", 0, 0, 0.5], ["O", "6c", 0, 0, 0.1079]], "relaxed_in": "MS2", "starting_structure": "a calculated one from the Materials Project"}, "notes_on_the_results": {"notes": ["Optical vibrations at Γ in cm⁻¹, each with the element that has the largest share of its kinetic energy: 134 (×2, 60% Cu), 342 (52% Ga), 364 (×2, 100% O), 387 (×2, 76% O), 618 (80% O), 713 (100% O). In a polar crystal these are the transverse frequencies.", "Each element's frequency in cm⁻¹, if one of its atoms moved in every primitive cell, all in step, with the other atoms held, as a root mean square over sites and directions: Cu 213, Ga 233 and O 467. That leaves out the forces between an atom and its own copies, the nearest 3.0 Å away, so an atom that moved alone could be far faster. The root mean square of all the frequencies at Γ, with the three acoustic ones as zero, is 366 cm⁻¹."]}, "run_times": {"this_calculation": ["VASP, MS2 forces in one displaced cell for Γ phonons, 6 runs (4 atoms, 432 k-points): 64 s to 2.4 min each on 16 vCPUs (AMD EPYC), summing to 9.3 min."]}}